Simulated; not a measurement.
{"formula": "NiAlS2", "space_group": "I2_12_12_1", "property": "infrared spectrum", "method": {"name": "r²SCAN+U (U = 2.4 eV on Ni), from the harmonic vibrations at Γ and the Born charges, with those charges from Berry phases, and with the electronic permittivity in HSE06", "program": "dft", "known_error": "In our tests of r²SCAN on 200 measured infrared and Raman lines of 41 crystals, half of the frequencies were within 1.6% and nine in ten within 7%, soft ones worst, but no intensity was compared with a measurement; none of those tests was on a magnet or was in r²SCAN+U."}, "notes": ["By symmetry, the optical modes are 10A + 11B, seen in both Raman and infrared spectra.", "Only a few kinds of bond are examined in naming a mode's motion, so it may also stretch others.", "The lines are at their harmonic, transverse frequencies. Stability away from Γ wasn't calculated. Intensities are areas, averaged over directions and for a mole of the formula as it's written. A relative one has the largest as 100. Brackets give the direction of the field that is absorbed. Only the main shares of the kinetic energy are given.", "The remaining notes are on the crystal's structure and ground state.", "r²SCAN's large moments can open a gap in a chalcogenide or pnictide of Fe, Co or Ni that is really a metal, as FeSe is, though a real gap may also be over twice as wide.", "r²SCAN can choose the wrong magnetic order, or give one to a crystal that really has none."], "caution": "Some of these results are doubtful; see the notes after them.", "structure": {"cell": {"a": 5.114, "b": 5.395, "c": 10.299}, "sites": [["Ni", "4c", 0, 0.25, 0.112], ["Al", "4c", 0, 0.25, 0.6289], ["S", "4a", 0.7606, 0, 0.25], ["S", "4b", 0.25, 0.9901, 0]], "relaxed_in": "r²SCAN", "starting_structure": "a calculated one from the Alexandria database"}, "values": {"infrared_active_lines": 21, "strongest_line_cm-1": 440, "its_intensity_km_per_mol": 379, "total_intensity_km_per_mol": 1288, "highest_polar_longitudinal_frequency_cm-1": 493, "lines": [{"frequency_cm-1": 88, "symmetry": "B (⊥ b)", "relative_intensity": 0, "raman_active": true, "kinetic_energy": "Ni 78%, S 18%"}, {"frequency_cm-1": 93, "symmetry": "A (∥ b)", "relative_intensity": 0, "raman_active": true, "kinetic_energy": "Ni 72%, S 23%"}, {"frequency_cm-1": 112, "symmetry": "A (∥ b)", "relative_intensity": 0, "raman_active": true, "kinetic_energy": "Ni 86%"}, {"frequency_cm-1": 129, "symmetry": "B (⊥ b)", "relative_intensity": 0, "raman_active": true, "kinetic_energy": "Ni 44%, Al 29%, S 27%"}, {"frequency_cm-1": 156, "symmetry": "A (∥ b)", "relative_intensity": 0, "raman_active": true, "kinetic_energy": "Ni 44%, Al 29%, S 27%"}, {"frequency_cm-1": 160, "symmetry": "B (⊥ b)", "relative_intensity": 0, "raman_active": true, "kinetic_energy": "Ni 37%, S 32%, Al 31%"}, {"frequency_cm-1": 218, "symmetry": "A (∥ b)", "relative_intensity": 1, "raman_active": true, "kinetic_energy": "S 46%, Al 32%, Ni 21%", "motion": "stretches Ni–S"}, {"frequency_cm-1": 227, "symmetry": "B (⊥ b)", "relative_intensity": 0, "raman_active": true, "kinetic_energy": "S 41%, Al 31%, Ni 28%", "motion": "stretches Ni–S"}, {"frequency_cm-1": 263, "symmetry": "A (∥ b)", "relative_intensity": 0, "raman_active": true, "kinetic_energy": "S 61%, Al 24%", "motion": "stretches Ni–S"}, {"frequency_cm-1": 267, "symmetry": "B (⊥ b)", "relative_intensity": 8, "raman_active": true, "kinetic_energy": "S 80%, Ni 17%", "motion": "stretches Ni–S"}, {"frequency_cm-1": 278, "symmetry": "B (⊥ b)", "relative_intensity": 4, "raman_active": true, "kinetic_energy": "S 93%", "motion": "stretches Ni–S"}, {"frequency_cm-1": 280, "symmetry": "A (∥ b)", "relative_intensity": 3, "raman_active": true, "kinetic_energy": "S 70%, Ni 22%", "motion": "stretches Ni–S"}, {"frequency_cm-1": 286, "symmetry": "B (⊥ b)", "relative_intensity": 11, "raman_active": true, "kinetic_energy": "S 85%", "motion": "stretches Ni–S"}, {"frequency_cm-1": 315, "symmetry": "A (∥ b)", "relative_intensity": 0, "raman_active": true, "kinetic_energy": "S 98%"}, {"frequency_cm-1": 359, "symmetry": "B (⊥ b)", "relative_intensity": 0, "raman_active": true, "kinetic_energy": "S 99%", "motion": "stretches Al–S"}, {"frequency_cm-1": 432, "symmetry": "B (⊥ b)", "relative_intensity": 23, "raman_active": true, "kinetic_energy": "Al 59%, S 41%", "motion": "stretches Al–S"}, {"frequency_cm-1": 435, "symmetry": "A (∥ b)", "relative_intensity": 8, "raman_active": true, "kinetic_energy": "Al 62%, S 38%", "motion": "stretches Al–S"}, {"frequency_cm-1": 439, "symmetry": "A (∥ b)", "relative_intensity": 27, "raman_active": true, "kinetic_energy": "Al 65%, S 35%", "motion": "stretches Al–S"}, {"frequency_cm-1": 440, "symmetry": "B (⊥ b)", "relative_intensity": 100, "raman_active": true, "kinetic_energy": "S 52%, Al 48%", "motion": "stretches Al–S"}, {"frequency_cm-1": 442, "symmetry": "A (∥ b)", "relative_intensity": 68, "raman_active": true, "kinetic_energy": "Al 53%, S 47%", "motion": "stretches Al–S"}, {"frequency_cm-1": 443, "symmetry": "B (⊥ b)", "relative_intensity": 85, "raman_active": true, "kinetic_energy": "Al 53%, S 47%", "motion": "stretches Al–S"}]}, "ground_state": {"method": "r²SCAN", "program": "dft", "energy_above_hull_meV_per_atom": 52, "magnetic_order": "ferromagnetic"}, "notes_on_the_results": {"notes": ["In r²SCAN the gap is under 0.3 eV, so the crystal was relaxed again in r²SCAN+U, with a U of 2.4 eV on Ni. These results are for that crystal, and the structure that is given is the one from which it began. The new cell is 3.8% larger, with the space group C2, and its gap on the k-mesh is 1.34 eV. Any axes, sites and symmetries in these results are that group's. In our tests HSE06's electronic permittivity was 5% below the measured one in MnO, and 7 to 25% below PBEsol+U's in four oxides.", "The second strongest line, at 443 cm⁻¹, is 85% as strong as the strongest, so a small error could make them change places.", "The Born charges, as means over directions and each element's atoms, are 0.50 for Ni, 2.66 for Al and −1.58 for S. A line's dipole needn't follow from the mean Born charges, since their principal values run from −2.38 to −0.95 for S.", "In r²SCAN+U the crystal relaxed again into space group C2. So the given structure's own values may differ.", "The remaining notes are on the crystal's structure and ground state.", "The crystal's relaxation began in space group I-42d with 8 atoms in the primitive cell, and didn't keep that symmetry."]}, "run_times": {"this_property": ["r²SCAN+U single point, 5 runs (spin-polarised): from 24 s (16 atoms, 25 k-points, light settings) to 50 s (16 atoms, 50 k-points) on 4 vCPUs (Intel Xeon), summing to 3.2 min.", "r²SCAN+U single point (16 atoms, 144 k-points, spin-polarised): 49 s on 16 vCPUs (Intel Xeon).", "r²SCAN+U search for the lowest filling of the orbitals, 2 runs (16 atoms, 15 k-points, spin-polarised, light settings): 53 s to 4.9 min each on 4 vCPUs (Intel Xeon).", "r²SCAN+U relaxation (16 atoms, 50 k-points, spin-polarised, 8 steps): 43 s on 16 vCPUs (Intel Xeon).", "r²SCAN+U single point with band energies, 2 runs (8 atoms, 245 k-points, spin-polarised): 9 s (bands at 10 k-points) and 34 s (bands at 130 k-points) on 16 vCPUs (Intel Xeon).", "r²SCAN+U finite-difference Γ-point phonons with their ground state (8 atoms, 147 k-points, spin-polarised): 6.6 min on 16 vCPUs (Intel Xeon).", "r²SCAN+U single point with Berry-phase polarisation, 25 runs (8 atoms, 7×7×7 k-mesh, spin-polarised): 21 to 64 s each on 16 vCPUs (Intel Xeon), summing to 17 min.", "HSE06 single point (8 atoms, 60 k-points, spin-polarised): 7.0 min on 16 vCPUs (Intel Xeon).", "HSE06 DFPT permittivity and Born charges with their ground state (8 atoms, 60 k-points, further k-points of its own for the field's response, spin-polarised): 5.0 min on 32 vCPUs (Intel Xeon).", "Together these used 12 vCPU-hours."]}}